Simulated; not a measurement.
{"formula": "La3IrIn3Si2", "space_group": "P-62m", "property": "electric field gradients and quadrupole couplings", "method": {"name": "r²SCAN", "program": "dft", "known_error": "These runs use's own PAW data, which differ from the ground state's."}, "notes": ["The gradients are for atoms at rest. Vzz is the tensor's principal value of largest size. A coupling is the size of eQVzz/h, for the isotope's tabulated quadrupole moment Q (Stone, IAEA, INDC(NDS)-0833, 2021).", "Spin–orbit coupling is left out, which can move the gradients at and beside Ir and In. In our tests it moved some heavy elements' by next to nothing, and Bi's in Bi₂Se₃ by over half."], "caution": "Some of these results are doubtful; see the notes after them.", "values": {"sites": {"La": {"Vzz_1e21_V_per_m2": -3.0, "asymmetry": 0.77, "isotope": "139La", "quadrupole_coupling_size_MHz": 14.9, "highest_NQR_line_MHz": 3.0}, "Ir": {"Vzz_1e21_V_per_m2": 8.26, "asymmetry": 0.0, "Vzz_axis": "along c", "isotope": "191Ir", "quadrupole_coupling_size_MHz": 163, "highest_NQR_line_MHz": 81.5}, "In": {"Vzz_1e21_V_per_m2": -15.2, "asymmetry": 0.26, "isotope": "115In", "quadrupole_coupling_size_MHz": 284, "highest_NQR_line_MHz": 47.0}, "Si": {"Vzz_1e21_V_per_m2": -4.95, "asymmetry": 0.0}}}, "structure": {"cell": {"a": 7.477, "c": 4.499}, "sites": [["La", "3f", 0.4058, 0, 0], ["Ir", "1a", 0, 0, 0], ["In", "3g", 0.7618, 0, 0.5], ["Si", "2d", "1/3", "2/3", 0.5]], "relaxed_in": "r²SCAN", "starting_structure": "a guess, made by putting other elements into a known structure and scaling its cell"}, "ground_state": {"method": "r²SCAN", "program": "dft", "energy_above_hull_meV_per_atom": 93, "magnetic_order": "none"}, "notes_on_the_results": {"notes": ["By Löwdin's projections in the DFT code, Ir's d orbitals hold 8.04 electrons, and dxy + dx²−y² − (dxz + dyz)/2 − dz² is +0.16, with z along the axis of Vzz. These counts move charge from anions to cations, so they compare only between sites with like neighbours, and to about 0.03 electron. A positive imbalance makes Vzz more positive, but uneven p orbitals, which aren't counted, often outweigh it.", "The gradient at Ir is less sure than the known error says.", "At La, In and Si, a coarser mesh of k-points may change the gradient by up to a quarter, or by 0.04 × 10²¹ V/m² where it is small."]}, "run_times": {"this_property": ["r²SCAN single point with electric field gradients (9 atoms, 2,178 k-points): 2.0 min on 4 vCPUs (Intel Xeon).", "r²SCAN single point with electric field gradients on a coarser k-mesh as a check (9 atoms, 1,134 k-points): 1.7 min on 4 vCPUs (Intel Xeon).", "r²SCAN single point (9 atoms, 539 k-points): 33 s on 4 vCPUs (AMD EPYC).", "Together these used 17 vCPU-minutes."]}}